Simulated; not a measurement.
{"subject": "Diffusion of one Pd adatom at a close-packed step of Ni(100)", "series": ["Adatoms at a close-packed step of Ni(100), in which the adatom changes", "Pd adatoms at a close-packed step of metals' fcc (100) faces, in which the substrate's metal changes"], "substrate": "The cell has Ni₈₀ and one adatom, in 10.05 × 11.51 Å at 84°, and is 23.3 Å high. It was cut from the fcc crystal (a = 3.554 Å in RPBE), with close-packed rows along x, and its lowest 40 atoms are held. The slab is the vicinal (9 1 1) face, whose straight steps have no kinks and lie only four or five rows apart. In RPBE the slab's moments of over 0.3 μB are all parallel. The clean slab was relaxed in each semilocal method, also from one random shake, which found nothing lower by over 0.02 eV. No other reconstruction was tried, whatever the real face does.", "method": {"RPBE": "Plane-wave PAW in the DFT code, with a cutoff of 420 eV (the middle of a smooth one), 3 × 3 k-points centred on Γ, Gaussian smearing of 0.15 eV extrapolated to zero, and a dipole correction. Spin is collinear, with a free moment. Each site and saddle is converged to 0.03 eV/Å on DFT's own forces, and each saddle's DFT curvature along its path is negative or nearly zero, unless a doubt says otherwise. Forces had an SCF tolerance of 1e-6 eV an atom, which is looser than the default. Each energy had the default, and the program's search for lower electronic states. In a magnetic slab that search keeps the order of the slab's moments.", "r²SCAN+rVV10": "Converged in the same way at its own lattice constant (-2.5%), with a cutoff of 510 eV. Its points began at RPBE's, and it had no search of its own for other sites or paths.", "search": "The learned potential PET-OMat-S v1.0.0 and then PET-MAD-S v1.6.0, corrected to this case's 38 RPBE points, proposed the structures. From 18 unlike places it found 4 sites and traced 6 paths between sites, and 1 exchange with one surface atom, of which DFT followed the lowest if it came within about 0.6 eV of the hops. Every energy here is DFT's, but which sites a saddle joins, and the stability of each point in other directions, rest on that corrected potential.", "left_out": "The energies have no zero-point or thermal part, and no spin–orbit coupling. The cell is neutral, and the surface has no defects but those named."}, "known_errors": ["Against 5 measured barriers along steps, r²SCAN+rVV10's median error is 35% (0.27 eV), and against 10 measured Ehrlich–Schwoebel barriers it is 0.15 eV (120% of their mean size), with 0.68 eV the worst. PBEsol's are 39% and 136%, and RPBE's 30% and 98%. Always guessing the median measured value would err by 18% and 0.05 eV (44%), so both miss our marks. It was noticed afterwards that one measured descent probably counts from a trap at the step's brink. Counted so, r²SCAN+rVV10's median error falls to 0.10 eV (85%), which still misses. Real steps have kinks, at which descent can be easier. On flat faces, mostly of metals, r²SCAN+rVV10's barriers have a median error of 26% against 87 measurements, which misses our mark of 20%.", "Against 26 measured adsorption energies of metal atoms, nearly all on metals, r²SCAN+rVV10's median error is 26% (0.53 eV; always guessing the measured median gives 15%), and it binds too strongly in 21. That misses our mark of 10%.", "A harder search from other starts, begun on another potential, was made for 7 random cases of this sort (1 slower one had not ended, and may do worse). It changed none of 27 barriers by over 0.03 eV, and 1 more had a value in only one of the searches. Rearranged structures are only met by chance, and it met one over 0.1 eV below the usual search's lowest in none of those cases.", "In 4 random cases at steps, one more layer with a finer k-mesh and more vacuum changed barriers by a mean of 0.02 eV (4% of their mean size) and at most 0.05 eV, and adsorption energies by a mean of 0.01 eV (1% or less of their mean size) and at most 0.01 eV. It changed one case's Ehrlich–Schwoebel barriers by more, from +0.09 to -0.06 eV by a hop, and from -0.07 to -0.16 by exchange. Wider terraces weren't tried. "], "meanings": "An adsorption energy is from the clean slab and the free atom, and is negative where the atom binds. The terrace's hop runs along the step, between the first and second rows behind the edge's own. A barrier for descending counts from the lowest site at the brink, or from the terrace's if the brink has none. An Ehrlich–Schwoebel barrier is the descent's saddle less that of the terrace's hop. In an exchange the adatom takes the place of an atom of the edge, and pushes it out to the step's foot. Exchange on the terrace and along the foot isn't covered, though on some (100) faces it is the terrace's easier move.", "energies_eV": {"barrier for hopping on the terrace": {"RPBE": 0.64, "r²SCAN+rVV10": 0.753}, "barrier for hopping along the step's foot": {"RPBE": 0.299, "r²SCAN+rVV10": 0.396}, "barrier for descending by a hop": {"RPBE": 0.948, "r²SCAN+rVV10": 1.322}, "Ehrlich–Schwoebel barrier, by a hop": {"RPBE": 0.279, "r²SCAN+rVV10": 0.569}, "barrier for descending by exchange": {"RPBE": 0.911, "r²SCAN+rVV10": 0.975}, "Ehrlich–Schwoebel barrier, by exchange": {"RPBE": 0.241, "r²SCAN+rVV10": 0.222}, "energy at the step's foot, from the terrace": {"RPBE": -0.293, "r²SCAN+rVV10": -0.376}, "adsorption energy at the step's foot": {"RPBE": -3.372, "r²SCAN+rVV10": -4.644}}, "rates_per_second": {"about": "At 25, 100, 250 and 400 °C, for crossing one copy of that saddle from the site that its barrier counts from, by transition-state theory with no tunnelling or recrossing. Every method takes RPBE's prefactors, which treat the adatom alone, on a held slab, as a quantum harmonic oscillator. The prefactors haven't been checked against measurements, and an error of 0.1 eV in a barrier changes a rate 49-fold at 25 °C and 5.6-fold at 400 °C.", "hopping on the terrace": {"prefactor": "2.7e12, 2.7e12, 2.7e12, 2.7e12 (from vibrations of 2.8, 2.8 and 4.4 THz at the site, and 2.7 and 4.5 THz across the saddle)", "RPBE": "4.2e1, 6.2e3, 1.9e6, 4.4e7", "r²SCAN+rVV10": "5.1e-1, 1.8e2, 1.5e5, 6.3e6"}, "hopping along the step's foot": {"prefactor": "2.8e12, 2.8e12, 2.8e12, 2.8e12 (from vibrations of 2.5, 3.2 and 4.2 THz at the site, and 2.7 and 4.4 THz across the saddle)", "RPBE": "2.5e7, 2.6e8, 3.7e9, 1.6e10", "r²SCAN+rVV10": "5.7e5, 1.3e7, 4.3e8, 3.0e9"}, "descending by a hop": {"prefactor": "3.0e12, 3.0e12, 2.9e12, 2.9e12 (from vibrations of 2.7, 2.7 and 4.4 THz at the site, and 2.5 and 4.4 THz across the saddle)", "RPBE": "2.8e-4, 4.6e-1, 2.2e3, 2.3e5", "r²SCAN+rVV10": "1.3e-10, 4.1e-6, 5.4e-1, 3.7e2"}, "descending by exchange": {"prefactor": "2.7e12, 2.7e12, 2.7e12, 2.7e12 (assumed to be that for hopping on the terrace, so these rates may be tenfold off or more)", "RPBE": "1.1e-3, 1.4e0, 4.6e3, 4.1e5", "r²SCAN+rVV10": "9.1e-5, 1.9e-1, 1.1e3, 1.4e5"}}, "sites_and_saddles_in_RPBE": {"terrace site": {"nearest_neighbours_A": "4 Ni at 2.52", "distance_beyond_the_edge's_row_A": -3.71, "height_over_the_edge's_row_A": 1.84, "most_displaced_atom_of_the_slab": "Ni, by 0.05 Å", "adatom's_Bader_charge_e": -0.22, "adatom's_Hirshfeld_moment_muB_along_the_top_layer's": 0.25, "change_in_the_work_function_eV": -0.19, "atoms_around_the_adatom_A": "Pd 0.00 0.00 0.00; Ni 1.28 1.52 -1.55; Ni -1.28 1.52 -1.55; Ni -1.28 -1.00 -1.93; Ni 1.28 -1.00 -1.93; Ni 0.00 0.52 -3.45"}, "saddle on the terrace": {"energy_over_the_terrace_site_eV": 0.64, "nearest_neighbours_A": "2 Ni at 2.41", "distance_beyond_the_edge's_row_A": -3.71, "height_over_the_edge's_row_A": 2.02, "most_displaced_atom_of_the_slab": "Ni, by 0.09 Å", "adatom's_Bader_charge_e": -0.16, "adatom's_Hirshfeld_moment_muB_along_the_top_layer's": 0.21, "change_in_the_work_function_eV": -0.19, "adatom's_rough_share_of_the_motion_along_the_path": 0.94, "atoms_around_the_adatom_A": "Pd 0.00 0.00 0.00; Ni 0.00 -1.01 -2.18; Ni 0.00 1.61 -1.79; Ni -2.49 -0.95 -2.09; Ni 2.49 1.52 -1.72; Ni 2.49 -0.95 -2.09; Ni -2.49 1.52 -1.72; Ni 1.26 0.55 -3.64; Ni -1.26 0.55 -3.64"}, "site at the brink": {"energy_over_the_terrace_site_eV": -0.03, "nearest_neighbours_A": "4 Ni at 2.53", "distance_beyond_the_edge's_row_A": -1.2, "height_over_the_edge's_row_A": 1.82, "most_displaced_atom_of_the_slab": "Ni, by 0.05 Å", "adatom's_Bader_charge_e": -0.24, "adatom's_Hirshfeld_moment_muB_along_the_top_layer's": 0.24, "change_in_the_work_function_eV": -0.18, "atoms_around_the_adatom_A": "Pd 0.00 0.00 0.00; Ni -1.28 1.49 -1.59; Ni -1.28 -1.02 -1.92; Ni 1.28 1.49 -1.59; Ni 1.29 -1.02 -1.92; Ni 0.00 0.51 -3.45"}, "saddle of the descent by a hop": {"energy_over_the_terrace_site_eV": 0.918, "nearest_neighbours_A": "2 Ni at 2.41", "distance_beyond_the_edge's_row_A": 0.76, "height_over_the_edge's_row_A": 1.9, "most_displaced_atom_of_the_slab": "Ni, by 0.05 Å", "adatom's_Bader_charge_e": -0.14, "adatom's_Hirshfeld_moment_muB_along_the_top_layer's": 0.24, "change_in_the_work_function_eV": -0.17, "adatom's_rough_share_of_the_motion_along_the_path": 0.98, "atoms_around_the_adatom_A": "Pd 0.00 0.00 0.00; Ni -1.30 -0.44 -1.98; Ni 1.31 -0.44 -1.98; Ni 0.00 1.12 -3.35; Ni -1.26 -2.89 -2.33; Ni 1.27 -2.89 -2.33; Ni 0.00 -1.40 -3.84"}, "saddle of the descent by exchange": {"energy_over_the_terrace_site_eV": 0.881, "nearest_neighbours_A": "1 Ni at 2.41, 1 Ni at 2.45, 1 Ni at 2.51, 1 Ni at 2.85", "distance_beyond_the_edge's_row_A": -0.71, "height_over_the_edge's_row_A": 1.38, "most_displaced_atom_of_the_slab": "Ni, by 1.35 Å, with its neighbours 1 Ni at 2.30, 1 Ni at 2.33, 1 Pd at 2.45, 1 Ni at 2.65 Å", "adatom's_Bader_charge_e": -0.24, "adatom's_Hirshfeld_moment_muB_along_the_top_layer's": 0.24, "change_in_the_work_function_eV": -0.13, "adatom's_rough_share_of_the_motion_along_the_path": 0.42, "atoms_around_the_adatom_A": "Pd 0.00 0.00 0.00; Ni -0.65 -1.64 -1.64; Ni -0.63 2.21 -0.85; Ni 1.94 1.01 -1.22; Ni 1.88 -1.49 -1.55; Ni 0.63 0.00 -3.04; Ni -2.94 0.97 -1.22; Ni -1.83 -0.02 -3.09; Ni 0.70 2.49 -2.74; Ni -3.12 -1.52 -1.60; Ni -1.86 2.49 -2.77"}, "site at the step's foot": {"energy_over_the_terrace_site_eV": -0.293, "nearest_neighbours_A": "2 Ni at 2.55, 3 Ni at 2.58", "distance_beyond_the_edge's_row_A": 2.56, "height_over_the_edge's_row_A": 0.18, "most_displaced_atom_of_the_slab": "Ni, by 0.05 Å", "adatom's_Bader_charge_e": -0.22, "adatom's_Hirshfeld_moment_muB_along_the_top_layer's": 0.24, "change_in_the_work_function_eV": -0.07, "atoms_around_the_adatom_A": "Pd 0.00 0.00 0.00; Ni -1.29 -0.95 -1.99; Ni 1.28 -0.95 -1.99; Ni 0.00 -2.52 -0.56; Ni 1.27 1.55 -1.63; Ni -1.27 1.55 -1.63; Ni -2.51 -2.50 -0.56; Ni 2.51 -2.50 -0.56; Ni 0.00 0.56 -3.56"}, "saddle along the step's foot": {"energy_over_the_terrace_site_eV": 0.006, "nearest_neighbours_A": "1 Ni at 2.44, 1 Ni at 2.60, 2 Ni at 2.61", "distance_beyond_the_edge's_row_A": 2.31, "height_over_the_edge's_row_A": 0.45, "most_displaced_atom_of_the_slab": "Ni, by 0.16 Å", "adatom's_Bader_charge_e": -0.2, "adatom's_Hirshfeld_moment_muB_along_the_top_layer's": 0.22, "change_in_the_work_function_eV": -0.07, "adatom's_rough_share_of_the_motion_along_the_path": 0.9, "atoms_around_the_adatom_A": "Pd 0.00 0.00 0.00; Ni -0.01 -0.69 -2.34; Ni -0.01 1.81 -1.86; Ni 1.24 -2.16 -0.78; Ni -1.25 -2.16 -0.78; Ni 2.51 -0.62 -2.19; Ni -2.52 -0.62 -2.19; Ni 2.50 1.84 -1.88; Ni -2.51 1.84 -1.88; Ni 1.26 0.86 -3.80; Ni -1.27 0.86 -3.80; Ni -0.01 -3.16 -2.66"}}, "clean_surface": {"work_function_eV": {"RPBE": 4.63, "r²SCAN+rVV10": 4.88}, "largest_Hirshfeld_moment_of_an_atom_muB": {"RPBE": 0.78, "r²SCAN+rVV10": 0.92}}, "free_atom": {"moment_muB": {"RPBE": 0.0, "r²SCAN+rVV10": 0.0}}, "run_times": ["r²SCAN+rVV10 relaxation of a bulk metal in the DFT code (1 atoms): 9 s on 8 vCPUs (AMD EPYC).", "r²SCAN+rVV10 relaxation of a clean slab (80 atoms): 1,338 s on 16 vCPUs (Intel Xeon).", "RPBE relaxation of a bulk metal in the DFT code (1 atoms): 8 s on 8 vCPUs (AMD EPYC).", "RPBE relaxation of a clean slab, 2 runs (80 atoms): 109 to 387 s each on 16 vCPUs (Intel Xeon 6975P-C).", "search for sites and paths on the learned potential PET-OMat-S v1.0.0 (81 atoms): 508 s on 8 vCPUs (AMD EPYC).", "RPBE single points that steer the search in the DFT code, 13 runs (81 atoms): 14 to 27 s each on one H100.", "search for sites and paths on the learned potential PET-MAD-S v1.6.0, corrected to the DFT points so far, 3 runs (81 atoms): 144 to 451 s each on 8 vCPUs (Intel Xeon).", "RPBE points that settle a minimum, and its search for lower states, in the DFT code, 3 runs (81 atoms): 33 to 55 s each on one H100.", "RPBE points that settle a saddle, and its search for lower states, in the DFT code, 4 runs (81 atoms): 38 to 64 s each on one H100.", "RPBE single point of a clean slab, with the search for lower states, in the DFT code (80 atoms): 491 s on 16 vCPUs (AMD EPYC 9755).", "RPBE states of a free atom in the DFT code (1 atoms): 18 s on 8 vCPUs (AMD EPYC).", "RPBE single points for the adatom's vibrations in the DFT code, 6 runs (81 atoms): 28 to 40 s each on one H100.", "r²SCAN+rVV10 single point of a clean slab, with the search for lower states, in the DFT code (80 atoms): 1,713 s on 16 vCPUs (Intel Xeon).", "r²SCAN+rVV10 states of a free atom in the DFT code (1 atoms): 108 s on 8 vCPUs (AMD EPYC).", "r²SCAN+rVV10 points that settle a minimum, and its search for lower states, in the DFT code, 3 runs (81 atoms): 46 to 55 s each on one H100.", "r²SCAN+rVV10 points that settle a saddle, and its search for lower states, in the DFT code, 4 runs (81 atoms): 56 to 101 s each on one H100."]}